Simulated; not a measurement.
{"formula": "AgSiF6", "space_group": "P-1", "property": "refractive index and optical absorption", "method": {"name": "r²SCAN by independent particles, moved to HSE06's gap, without excitons, local fields, phonons or spin–orbit coupling", "program": "dft", "known_error": "We have no test on magnets, and in our tests on 54 other crystals with direct gaps over 1.2 eV, it missed the refractive index measured below the gap by 3% on average."}, "notes": ["The onsets share the error of HSE06's gap. We have no test on such magnets, and in our tests on 44 magnetic insulators of 3d metals HSE06 missed the measured gap by 0.7 eV on average.", "Coordinates of k are in the reciprocal axes of the conventional cell.", "The remaining notes are on the crystal's structure and ground state.", "r²SCAN can choose the wrong magnetic order, or give one to a crystal that really has none."], "caution": "Some of these results are doubtful; see the notes after them.", "structure": {"cell": {"a": 4.832, "b": 4.94, "c": 5.177, "alpha": 114.98, "beta": 90.67, "gamma": 117.09}, "sites": [["Ag", "1a", 0, 0, 0], ["Si", "1f", 0.5, 0, 0.5], ["F", "2i", 0.1666, 0.6238, 0.3022], ["F", "2i", 0.2906, 0.1523, 0.7279], ["F", "2i", 0.4299, 0.1549, 0.2808]], "relaxed_in": "r²SCAN", "starting_structure": "a guess, made by putting other elements into another crystal's structure, and relaxing or resizing it with learned potentials"}, "values": {"refractive_index_at_long_wavelengths": 1.57, "electronic_permittivity": 2.47, "refractive_index_at_589_nm": 1.61, "refractive_index_at_589_nm_by_polarisation": {"at 29° from b": 1.45, "at 27° from c": 1.67, "at 34° from a": 1.71}, "birefringence_at_long_wavelengths": 0.211, "birefringence_at_589_nm": 0.261, "abbe_number": 17, "onset_of_direct_absorption_at_1_per_μm_eV": 3.02, "onset_above_band_gap_eV": 0.16, "onset_of_direct_absorption_at_10_per_μm_eV": 3.97, "direct_absorption_at_589_nm_per_μm": 0, "efficiency_of_an_ideal_solar_cell_0.5_μm_thick_by_direct_absorption_percent": 2.2}, "ground_state": {"method": "r²SCAN", "program": "dft", "energy_above_hull_meV_per_atom": 4, "magnetic_order": "ferromagnetic", "kind_of_order_is_decided_in_this_method": false}, "notes_on_the_results": {"notes": ["Every transition is moved up by 1.89 eV, which makes the least direct gap 2.99 eV, as in HSE06. The band gap in HSE06 is 2.86 eV, and without phonons nothing is absorbed between the two.", "The transition across r²SCAN's least direct gap, at a point near k = (0.05, −0.61, 0.24), is forbidden or nearly so: its Kane energy 2|p|²/m is under 0.01 eV. No transition at that point up to 3.0 eV higher has a mean Kane energy of 1 eV.", "Some polarisation reaches 1 per μm at 2.99 eV, and at 3.11 eV all of them do, a spread of 0.12 eV. The first polarisation lies at 20° from a and the last at 58° from b, 49° apart.", "Up to 10 eV, the mean ε₂, smoothed by 0.1 eV, has peaks of 1.8 at 4.5 eV, 1.2 at 5.6 eV, 0.45 at 7.1 eV and 0.29 at 8.5 eV.", "Sunlight (AM1.5G) offers 2.7 mA/cm² above the band gap of 2.86 eV, of which a film 500 nm thick on a mirror, with no reflection at its front, absorbs 0.9 by direct transitions. With only the radiative loss of a perfect absorber with that gap, a film's efficiency would be 2.2%. That is as uncertain as the absorption near the edge.", "The shift exceeds the gap that it corrects, so the strength of the absorption near the edge is uncertain. Where that absorption is strong, the index is uncertain too, even at long wavelengths. In a magnet one shift for all transitions is crude, and those within an ion's own shell, which colour many such crystals, are missing.", "The remaining notes are on the crystal's structure and ground state.", "The magnetic order is undecided, since the lowest states are too close to rank with confidence.", "The gap depends on the order: in r²SCAN and on the same k-points, another state, with opposed spins and no net moment, has a gap that is 0.10 eV wider.", "Without a U, the gap in r²SCAN of a compound with moments on an open d shell can be several times too narrow."]}, "run_times": {"this_property": ["HSE06 single point with band energies (8 atoms, 80 k-points, bands at 7 k-points, spin-polarised): 22 s on 16 vCPUs (AMD EPYC).", "r²SCAN single point with independent-particle optics, 2 runs (8 atoms, 448 k-points, spin-polarised): 39 s (1 k-point for the optics, 11 empty bands) and 2.4 min (23 empty bands, k·p interpolation between the k-points) on 16 vCPUs (AMD EPYC).", "Together these used 54 vCPU-minutes."]}}